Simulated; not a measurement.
{"formula": "Ca3Sn2S7", "space_group": "P6_3", "property": "effective masses", "method": {"name": "r²SCAN+rVV10 without spin–orbit coupling or phonons, as the bare bands' conductivity masses, averaged over each edge's carriers at 300 K", "program": "The DFT code and BoltzTraP2 26.3.1"}, "notes": ["A carrier's mass is the harmonic mean over directions.", "The distance to the next band is the least at one k-point, among the states within 0.1 eV of the edge.", "Values are capped at 50 mₑ. A heavier mass is only rough, and the interpolation's noise can make it far too light.", "The remaining notes are on the crystal's structure and ground state.", "The gap in r²SCAN+rVV10 is typically 20 to 30% too narrow, by our tests."], "caution": "Some of these results are doubtful; see the notes after them.", "structure": {"cell": {"a": 10.52, "c": 6.448}, "sites": [["Ca", "6c", 0.1237, 0.4113, 0], ["Sn", "2a", 0, 0, 0.0167], ["Sn", "2b", "1/3", "2/3", 0.5844], ["S", "2b", "1/3", "2/3", 0.2179], ["S", "6c", 0.057, 0.8449, 0.2652], ["S", "6c", 0.1099, 0.6243, 0.7484]], "relaxed_in": "r²SCAN+rVV10", "starting_structure": "a calculated one from the Open Quantum Materials Database"}, "values": {"electron_mass_mₑ": 4.1, "electron_masses_by_direction_mₑ": {"in the ab plane": "over 50", "along c": 1.4}, "electron_density_of_states_mass_mₑ": 6.5, "effective_density_of_conduction_states_at_300_K_per_cm3": 4.1e+20, "conduction_bottom_at": "K", "distance_to_the_next_conduction_band_eV": 0.98, "hole_mass_mₑ": 4.2, "hole_masses_by_direction_mₑ": {"in the ab plane": 30, "along c": 1.5}, "hole_density_of_states_mass_mₑ": 7.5, "effective_density_of_valence_states_at_300_K_per_cm3": 5.2e+20, "valence_top_at": "K", "distance_to_the_next_valence_band_eV": 0.0}, "ground_state": {"method": "r²SCAN+rVV10", "program": "dft", "energy_above_hull_meV_per_atom": 58, "magnetic_order": "none"}, "notes_on_the_results": {"notes": ["Electrons, whose edge lies at K: 160 mₑ in the ab plane and 1.38 along c, with a harmonic mean of 4.08. Their density-of-states mass, with all bands and valleys, is 6.46 mₑ. At the edge's own wavevector, the next band lies 1.32 eV higher. Among the states within 0.1 eV of the edge, that vertical distance falls to about 0.98 eV."], "on_the_method": {"known_error": "We have no test on bands as narrow as its electrons' and holes', whose masses depend strongly on the functional, and whose real carriers often hop as small polarons."}}, "run_times": {"this_property": ["r²SCAN+rVV10 single point with band energies, 5 runs (24 atoms, 36 k-points): from 11 s (bands at 16 k-points) to 1.7 min (bands at 320 k-points) on 16 vCPUs, summing to 4.6 min.", "r²SCAN+rVV10 single point with band energies (24 atoms, 36 k-points, bands at 1 k-point): 26 s on 4 vCPUs (AMD EPYC).", "BoltzTraP2, band interpolation and Boltzmann transport (24 atoms, 7 bands, 171 irreducible k-points): 3 s on 4 vCPUs (Intel Xeon).", "Together these used 76 vCPU-minutes."]}}